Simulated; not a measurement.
{"formula": "La(SeO3)F", "space_group": "P2_1/m", "property": "elastic stiffness", "method": {"name": "r²SCAN, from the stresses under strains of about 1% with the atoms relaxed, at 0 K", "program": "dft", "known_error": "In our tests of r²SCAN on semiconductors and insulators without moments, the bulk modulus was typically 6% from the measured one (167 crystals), and the shear modulus 4%, mostly too high (57)."}, "notes": ["The constants are the independent ones, in Voigt's notation, with x along a and y in the plane of a and b.", "The remaining notes are on the crystal's structure and ground state.", "The gap in r²SCAN is typically 20 to 30% too narrow, by our tests."], "caution": "Some of these results are doubtful; see the notes after them.", "structure": {"cell": {"a": 4.693, "b": 7.404, "c": 6.8, "beta": 98.19}, "sites": [["La", "2e", 0.0505, 0.25, 0.146], ["Se", "2e", 0.8122, 0.25, 0.6496], ["O", "2e", 0.068, 0.25, 0.5017], ["O", "4f", 0.0816, 0.5791, 0.1847], ["F", "2e", 0.5515, 0.25, 0.1597]], "relaxed_in": "r²SCAN", "starting_structure": "a guess, made by putting other elements into another crystal's structure, and relaxing or resizing it with learned potentials"}, "values": {"bulk_modulus_GPa": null, "shear_modulus_GPa": null, "young_modulus_GPa": null, "poisson_ratio": null, "elastically_stable": false, "elastic_constants_GPa": {"C11": 132, "C12": 10.5, "C13": 13.6, "C22": 142, "C23": 23.8, "C33": 77.0, "C44": 7.3, "C55": 6.5, "C66": 4.2, "C15": -0.5, "C25": -6.5, "C35": -16.5, "C46": -6.6}, "density_g_per_cm3": 4.05}, "ground_state": {"method": "r²SCAN", "program": "dft", "energy_above_hull_meV_per_atom": 57, "magnetic_order": "none"}, "notes_on_the_results": {"notes": ["The crystal is mechanically unstable, and has no moduli: a strain in the proportions ε₄ = 0.8, ε₆ = 1 lowers its energy. That strain's stiffness is so near zero that a small error could reverse this.", "The remaining notes are on the crystal's structure and ground state.", "Another structure of this formula, one from the Materials Project in space group P2_1/c, lies 53 meV per atom below the crystal."]}, "run_times": {"this_property": ["r²SCAN relaxation in a fixed cell for the elastic constants, 9 runs (12 atoms, 84 k-points): from 8 s (2 steps) to 22 s (6 steps) on 16 vCPUs (AMD EPYC), summing to 2.4 min."]}}